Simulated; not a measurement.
{"formula": "VCoAs", "space_group": "P2_1/m", "property": "altermagnetism and spin splitting", "method": {"name": "r²SCAN", "program": "dft", "known_error": "Its classing of a given order agreed with a second analysis for all 137 antiferromagnets in our tests, so it is as sure as the calculated order and structure."}, "notes": ["The remaining notes are on the crystal's structure and ground state.", "r²SCAN puts the magnetic metals Cr, Fe and Co too low in energy beside many of their compounds, so one that has been made can seem unstable, most of all where that element is among its competing phases.", "r²SCAN can give a metal moments that are too large, or that the real one lacks, and can choose the wrong order.", "r²SCAN's large moments on V made several metals' volumes over 5% too large in our tests."], "caution": "The crystal's structure or ground state is in some doubt; see the notes after the results.", "structure": {"cell": {"a": 6.018, "b": 3.723, "c": 10.345, "beta": 90.1}, "sites": [["V", "2e", 0.0246, 0.25, 0.2097], ["V", "2e", 0.5283, 0.25, 0.1209], ["V", "2e", 0.6584, 0.25, 0.4195], ["Co", "2e", 0.0048, 0.25, 0.5883], ["Co", "2e", 0.1415, 0.25, 0.9611], ["Co", "2e", 0.6366, 0.25, 0.7071], ["As", "2e", 0.2445, 0.25, 0.4144], ["As", "2e", 0.2647, 0.25, 0.7503], ["As", "2e", 0.762, 0.25, 0.9171]], "relaxed_in": "r²SCAN", "starting_structure": "a calculated one from the Alexandria database"}, "values": {"is_altermagnet": false, "largest_spin_moment_within_a_sphere_μB": 1.74}, "ground_state": {"method": "r²SCAN", "program": "dft", "energy_above_hull_meV_per_atom": 19, "magnetic_order": "antiferromagnetic"}, "notes_on_the_results": {"notes": ["In the calculated order, spins are parallel out to 2.61 Å, and opposed in all of the Co1–V3 pairs at 2.72 Å and in all at 2.75 Å. That leaves out the Co atoms with smaller moments. An element's sites are numbered as they come in the structure. The real crystal's pattern can be another.", "It isn't an altermagnet, since a translation takes one spin's atoms to the other's, which makes the two spins' bands the same at every k-point. None of the orders that were searched is one.", "The remaining notes are on the crystal's structure and ground state.", "The crystal lies 19 meV per atom above another structure of this formula, one from the Materials Project in space group Pnma.", "The ground state's bands, in r²SCAN, touch or overlap only slightly, and that functional can close a real gap."]}}